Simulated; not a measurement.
{"series": "Scattering at Al3Sc(100), ending in Al, with roughness on the atoms' scale", "what_changes": "the roughness", "about": "These values are gathered from the members' own records, and the series may have further members that aren't given here. A pair of members is compared in the methods that have both. The methods disagree on it if two put it in opposite orders, each by more than any stated margin, and it's otherwise too close to tell if one is within that margin. Signs are counted likewise. A percentage is null where the mean size is within the margin. Agreement between methods doesn't show that they're right.", "quantities": [{"quantity": "drift_lost", "methods_and_checks": ["Plane-wave PAW DFT in the DFT code gave the probabilities with which the face reflects each Bloch state at the Fermi level of a half-infinite crystal into each other one. Boltzmann's equation then gave what that costs a current along the face, with the crystal's own band velocities and one mean free path for all states. Nothing is fitted. Structures were relaxed in r²SCAN (with rVV10 under a sheet), in cells about 1 nm wide, but for steps and ordered layers. A learned potential first relaxed any defects and roughness, and annealed or melted any cover that was laid at random, which may have ordered. All methods share those structures. Faces and their endings were chosen by their geometry, and not by their energies. drift_lost is 0 for a face that keeps every electron's velocity along it, and 1 for a diffuse one, and it passes 1 where electrons are turned back. One minus it is the specularity that gives a thick film the same resistivity under Fuchs' boundary condition on this crystal's own Fermi surface. That isn't the one that the free-electron formula would fit, nor the share that keeps its wavevector. The added resistivity times the thickness is for one such face on a film that is much thicker than the mean free path, and doesn't depend on that path. Both are means over the current's directions in the face, unless one is named. A point defect's cross-section is the rise in drift_lost over the flat bare face's, times the area for each defect. The atoms are frozen. Left out are roughness on scales beyond the cell, any conduction by surface states or by a covering layer itself, collisions while an electron lingers at the face, and a thin film's own quantised bands. This method missed its lab check. The main method differed from 14 measured rises in resistivity of thin single-crystal films, of 6 elemental metals, by a factor of 1.8 on average (all too low), with a guessed roughness or cover and the other face diffuse. In the one magnet it was over fourfold too low. It differed from 12 measured effects of covering or roughening a face by a factor of 2.0 on average, and on differences between one metal's covers did hardly better than predicting none. Nearly all of those measurements are from one laboratory. No compound has a firm check. Earlier calculations of scattering at faces missed too. For adsorbates in eight small cells, a cutoff of 570 eV, a thicker slab and a denser self-consistent mesh each moved drift_lost by at most 1.5%, four times the summed k-points by at most 3% (but one bare face's by 7%), and a deeper and finer relaxation by at most 6%. Cells 1.5 times as wide moved it by at most 3% for four rough faces and by +13% for an oxidised one, and raised four lone adsorbates' cross-sections by 0 to 23%. A smearing of 0.2 eV can itself change a face's reflections. Quantum wave packets, in tight-binding models fitted to DFT, were run on wide unrelaxed films 4 to 10 nm thick, with a lifetime of 15 fs. Their rise over the bulk's resistivity was the following multiple of this model's for the same finite film: 1.07 to 1.4 for rough Cu(111) and Cu(100), 1.4 to 1.6 for rough Rh(111), 1.6 to 2.4 for rough Mo(100), 0.8 to 0.9 for flat Cu(111), 1.2 to 1.3 for flat Rh(111), and 1.6 to 1.9 for flat Mo(100). On flat Cu(100) they gave a rise of 2 to 4%, where this model gives under 0.5%."], "members": [{"member": "flat and bare", "r²SCAN": 0.018, "PBEsol": 0.019, "LAK": 0.018}, {"member": "half of a further layer, on random sites", "note": "A whole layer of the conductor is 4.09 Å thick.", "r²SCAN": 0.744, "PBEsol": 0.756, "LAK": 0.742}, {"member": "half of a further layer, as a strip between two straight steps", "note": "A whole layer of the conductor is 4.09 Å thick. Its steps are about 12.3 Å apart.", "r²SCAN": 0.542, "PBEsol": 0.544, "LAK": 0.535}], "agreement": {"margin": 0.02, "all methods": {"on_each_member's_sign": {"agree": 2, "disagree": 0, "too_close_to_tell": 1}, "on_each_pair's_order": {"agree": 3, "disagree": 0}}, "PBEsol against r²SCAN": {"on_each_member's_sign": {"agree": 2, "disagree": 0, "too_close_to_tell": 1}, "on_each_pair's_order": {"agree": 3, "disagree": 0}, "mean_difference": 0.005, "mean_absolute_difference_as_percent_of_the_mean_size": 1.2, "mean_absolute_difference_in_changes_between_members_as_percent_of_their_mean_size": 1.5}, "LAK against r²SCAN": {"on_each_member's_sign": {"agree": 2, "disagree": 0, "too_close_to_tell": 1}, "on_each_pair's_order": {"agree": 3, "disagree": 0}, "mean_difference": -0.003, "mean_absolute_difference_as_percent_of_the_mean_size": 0.7, "mean_absolute_difference_in_changes_between_members_as_percent_of_their_mean_size": 1.0}}}]}